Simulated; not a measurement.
{"series": "on several surfaces: first SiH(NMe₂)₃ binds at X–H and loses NMe₂ as HNMe₂; and in this step the grafted group loses NMe₂ as HNMe₂ to another X–H", "what_changes": "the surface", "about": "These values are gathered from the members' own records, and the series may have further members that aren't given here. A pair of members is compared in the methods that have both. The methods disagree on it if two put it in opposite orders, each by more than any stated margin, and it's otherwise too close to tell if one is within that margin. Signs are counted likewise. A percentage is null where the mean size is within the margin. Agreement between methods doesn't show that they're right.", "quantities": [{"quantity": "the barrier from the lowest earlier minimum on the surface to the saddle, in eV", "methods_and_checks": [{"for": ["Si(100)-(2×1), with one OH and one H on each dimer, and every OH on the same side of the row", "α-cristobalite SiO₂(101) with 4.9 single silanols per nm²"], "about": "Plane-wave PAW DFT on slabs in VASP 6.6.1, with no zero-point terms. A learned potential proposed the structures, r²SCAN+rVV10 converged them, and any other method is a single point on those. This sort of step missed our check against measurements. Against 4 measured apparent activation energies, of silanes with silica's OH and of water with Al–CH₃, with zero-point terms added, r²SCAN+rVV10 was off by 0.27 eV on average (31% of their mean size), and too low in 2. On the same structures the error was 0.26 eV (30%) in HSE06-D3(BJ), 0.28 eV (33%) in rev-vdW-DF2, 0.48 eV (56%) in RPBE. Of 5 differences over 0.3 eV between those cases, r²SCAN+rVV10 had the right sign in 3, and was off by 0.45 eV (55%) on average. One reference was measured in supercritical CO₂, and one is our slope through two measured rates. No barrier of a metal precursor, or on a nitride, was checked. As a rough test of energies, one molecule's ligand exchanges in r²SCAN+rVV10 released this share of a whole cycle's measured heat, which includes the film's condensation: 72% for Al₂O₃. These checks, and any counts of repeated searches, are from calculations in our DFT code, another code. On our DFT code's structures for 81 cases, VASP's barriers and energies differed from that code's by a mean 0.016 eV in r²SCAN+rVV10 (1.4% of their mean size), by 0.009 eV or less in HSE06-D3(BJ) and RPBE (under 1%), and by 0.031 eV in rev-vdW-DF2 (3%). In the 38 quickest of 64 cases that were repeated whole, r²SCAN+rVV10's values differed by a median 0.013 eV (1%). But three of those searches ended with another path or site, and had values up to fourfold, or 1.5 eV, apart. RPBE has no dispersion term, so can put a state that dispersion binds, as it does a large adsorbed molecule, far too high. The methods' agreement is therefore also counted without it. A value “on a cluster” is a hybrid's on the slab, corrected to the named method on a cluster that is cut from it, and so isn't independent of that hybrid's."}, {"for": ["hydroxylated monoclinic HfO₂(-111), with 2.3 terminal OH and 2.3 bridging OH per nm²", "hydroxylated monoclinic HfO₂(001), with 7.6 bridging OH per nm²"], "about": "Plane-wave PAW DFT on slabs in VASP 6.6.1, with no zero-point terms. A learned potential proposed the structures, r²SCAN+rVV10 converged them, and any other method is a single point on those. This sort of step missed our check against measurements. Against 4 measured apparent activation energies, of silanes with silica's OH and of water with Al–CH₃, with zero-point terms added, r²SCAN+rVV10 was off by 0.27 eV on average (31% of their mean size), and too low in 2. On the same structures the error was 0.26 eV (30%) in HSE06-D3(BJ), 0.28 eV (33%) in rev-vdW-DF2, 0.48 eV (56%) in RPBE. Of 5 differences over 0.3 eV between those cases, r²SCAN+rVV10 had the right sign in 3, and was off by 0.45 eV (55%) on average. One reference was measured in supercritical CO₂, and one is our slope through two measured rates. No barrier of a metal precursor, or on a nitride, was checked. As a rough test of energies, one molecule's ligand exchanges in r²SCAN+rVV10 released this share of a whole cycle's measured heat, which includes the film's condensation: 72% for Al₂O₃. These checks, and any counts of repeated searches, are from calculations in our DFT code, another code. On our DFT code's structures for 81 cases, VASP's barriers and energies differed from that code's by a mean 0.016 eV in r²SCAN+rVV10 (1.4% of their mean size), by 0.009 eV or less in HSE06-D3(BJ) and RPBE (under 1%), and by 0.031 eV in rev-vdW-DF2 (3%). In the 38 quickest of 64 cases that were repeated whole, r²SCAN+rVV10's values differed by a median 0.013 eV (1%). But three of those searches ended with another path or site, and had values up to fourfold, or 1.5 eV, apart. RPBE has no dispersion term, so can put a state that dispersion binds, as it does a large adsorbed molecule, far too high. The methods' agreement is therefore also counted without it."}], "members": [{"member": "Si(100)-(2×1), with one OH and one H on each dimer, and every OH on the same side of the row", "note": "Its own record lists a doubt. Its step draws two distant sites together, and its energies may be far lower at a closer pair.", "r²SCAN+rVV10": 0.93, "CCSD(T) on a cluster": 0.97, "HSE06-D3(BJ)": 0.99, "rev-vdW-DF2": 0.84, "RPBE": 0.86, "ωB97M-V on a cluster": 0.93}, {"member": "hydroxylated monoclinic HfO₂(-111), with 2.3 terminal OH and 2.3 bridging OH per nm²", "note": "Its own record lists a doubt.", "r²SCAN+rVV10": 0.96, "HSE06-D3(BJ)": 0.96, "rev-vdW-DF2": 0.93, "RPBE": 1.14}, {"member": "hydroxylated monoclinic HfO₂(001), with 7.6 bridging OH per nm²", "note": "Its own record lists a doubt. Its largest rise ends at a product far above its lowest.", "r²SCAN+rVV10": 0.86, "HSE06-D3(BJ)": 0.74, "rev-vdW-DF2": 0.82, "RPBE": 0.7}, {"member": "α-cristobalite SiO₂(101) with 4.9 single silanols per nm²", "note": "Its own record lists a doubt.", "r²SCAN+rVV10": 0.62, "HSE06-D3(BJ)": 0.72, "rev-vdW-DF2": 0.62, "RPBE": 1.0, "ωB97M-V on a cluster": 0.64}], "agreement": {"margin": 0.03, "all methods but CCSD(T) on a cluster and RPBE and ωB97M-V on a cluster": {"on_each_member's_sign": {"agree": 4, "disagree": 0}, "on_each_pair's_order": {"agree": 3, "disagree": 0, "too_close_to_tell": 3}}, "all methods": {"on_each_member's_sign": {"agree": 4, "disagree": 0}, "on_each_pair's_order": {"agree": 2, "disagree": 2, "too_close_to_tell": 2}}, "HSE06-D3(BJ) against r²SCAN+rVV10": {"on_each_member's_sign": {"agree": 4, "disagree": 0}, "on_each_pair's_order": {"agree": 4, "disagree": 0, "too_close_to_tell": 2}, "mean_difference": 0.01, "mean_absolute_difference_as_percent_of_the_mean_size": 8.3, "mean_absolute_difference_in_changes_between_members_as_percent_of_their_mean_size": 66.1}, "rev-vdW-DF2 against r²SCAN+rVV10": {"on_each_member's_sign": {"agree": 4, "disagree": 0}, "on_each_pair's_order": {"agree": 4, "disagree": 0, "too_close_to_tell": 2}, "mean_difference": -0.04, "mean_absolute_difference_as_percent_of_the_mean_size": 4.7, "mean_absolute_difference_in_changes_between_members_as_percent_of_their_mean_size": 25.7}, "RPBE against r²SCAN+rVV10": {"on_each_member's_sign": {"agree": 4, "disagree": 0}, "on_each_pair's_order": {"agree": 3, "disagree": 2, "too_close_to_tell": 1}, "mean_difference": 0.0825, "mean_absolute_difference_as_percent_of_the_mean_size": 23.4, "mean_absolute_difference_in_changes_between_members_as_percent_of_their_mean_size": 171.6}, "ωB97M-V on a cluster against r²SCAN+rVV10": {"on_each_member's_sign": {"agree": 2, "disagree": 0}, "on_each_pair's_order": {"agree": 1, "disagree": 0}, "mean_difference": 0.01, "mean_absolute_difference_as_percent_of_the_mean_size": 1.3, "mean_absolute_difference_in_changes_between_members_as_percent_of_their_mean_size": 6.5}}}, {"quantity": "the largest rise on the whole way from the reactants to the products, any desorption included, in eV", "methods_and_checks": [{"for": ["Si(100)-(2×1), with one OH and one H on each dimer, and every OH on the same side of the row", "α-cristobalite SiO₂(101) with 4.9 single silanols per nm²"], "about": "Plane-wave PAW DFT on slabs in VASP 6.6.1, with no zero-point terms. A learned potential proposed the structures, r²SCAN+rVV10 converged them, and any other method is a single point on those. This sort of step missed our check against measurements. Against 4 measured apparent activation energies, of silanes with silica's OH and of water with Al–CH₃, with zero-point terms added, r²SCAN+rVV10 was off by 0.27 eV on average (31% of their mean size), and too low in 2. On the same structures the error was 0.26 eV (30%) in HSE06-D3(BJ), 0.28 eV (33%) in rev-vdW-DF2, 0.48 eV (56%) in RPBE. Of 5 differences over 0.3 eV between those cases, r²SCAN+rVV10 had the right sign in 3, and was off by 0.45 eV (55%) on average. One reference was measured in supercritical CO₂, and one is our slope through two measured rates. No barrier of a metal precursor, or on a nitride, was checked. As a rough test of energies, one molecule's ligand exchanges in r²SCAN+rVV10 released this share of a whole cycle's measured heat, which includes the film's condensation: 72% for Al₂O₃. These checks, and any counts of repeated searches, are from calculations in our DFT code, another code. On our DFT code's structures for 81 cases, VASP's barriers and energies differed from that code's by a mean 0.016 eV in r²SCAN+rVV10 (1.4% of their mean size), by 0.009 eV or less in HSE06-D3(BJ) and RPBE (under 1%), and by 0.031 eV in rev-vdW-DF2 (3%). In the 38 quickest of 64 cases that were repeated whole, r²SCAN+rVV10's values differed by a median 0.013 eV (1%). But three of those searches ended with another path or site, and had values up to fourfold, or 1.5 eV, apart. RPBE has no dispersion term, so can put a state that dispersion binds, as it does a large adsorbed molecule, far too high. The methods' agreement is therefore also counted without it. A value “on a cluster” is a hybrid's on the slab, corrected to the named method on a cluster that is cut from it, and so isn't independent of that hybrid's."}, {"for": ["hydroxylated monoclinic HfO₂(-111), with 2.3 terminal OH and 2.3 bridging OH per nm²", "hydroxylated monoclinic HfO₂(001), with 7.6 bridging OH per nm²"], "about": "Plane-wave PAW DFT on slabs in VASP 6.6.1, with no zero-point terms. A learned potential proposed the structures, r²SCAN+rVV10 converged them, and any other method is a single point on those. This sort of step missed our check against measurements. Against 4 measured apparent activation energies, of silanes with silica's OH and of water with Al–CH₃, with zero-point terms added, r²SCAN+rVV10 was off by 0.27 eV on average (31% of their mean size), and too low in 2. On the same structures the error was 0.26 eV (30%) in HSE06-D3(BJ), 0.28 eV (33%) in rev-vdW-DF2, 0.48 eV (56%) in RPBE. Of 5 differences over 0.3 eV between those cases, r²SCAN+rVV10 had the right sign in 3, and was off by 0.45 eV (55%) on average. One reference was measured in supercritical CO₂, and one is our slope through two measured rates. No barrier of a metal precursor, or on a nitride, was checked. As a rough test of energies, one molecule's ligand exchanges in r²SCAN+rVV10 released this share of a whole cycle's measured heat, which includes the film's condensation: 72% for Al₂O₃. These checks, and any counts of repeated searches, are from calculations in our DFT code, another code. On our DFT code's structures for 81 cases, VASP's barriers and energies differed from that code's by a mean 0.016 eV in r²SCAN+rVV10 (1.4% of their mean size), by 0.009 eV or less in HSE06-D3(BJ) and RPBE (under 1%), and by 0.031 eV in rev-vdW-DF2 (3%). In the 38 quickest of 64 cases that were repeated whole, r²SCAN+rVV10's values differed by a median 0.013 eV (1%). But three of those searches ended with another path or site, and had values up to fourfold, or 1.5 eV, apart. RPBE has no dispersion term, so can put a state that dispersion binds, as it does a large adsorbed molecule, far too high. The methods' agreement is therefore also counted without it."}], "members": [{"member": "Si(100)-(2×1), with one OH and one H on each dimer, and every OH on the same side of the row", "note": "Its own record lists a doubt. Its step draws two distant sites together, and its energies may be far lower at a closer pair.", "r²SCAN+rVV10": 0.93, "CCSD(T) on a cluster": 0.97, "HSE06-D3(BJ)": 0.99, "rev-vdW-DF2": 0.84, "RPBE": 0.86, "ωB97M-V on a cluster": 0.93}, {"member": "hydroxylated monoclinic HfO₂(-111), with 2.3 terminal OH and 2.3 bridging OH per nm²", "note": "Its own record lists a doubt.", "r²SCAN+rVV10": 0.96, "HSE06-D3(BJ)": 0.96, "rev-vdW-DF2": 0.93, "RPBE": 1.14}, {"member": "hydroxylated monoclinic HfO₂(001), with 7.6 bridging OH per nm²", "note": "Its own record lists a doubt. Its largest rise ends at a product far above its lowest.", "r²SCAN+rVV10": 1.04, "HSE06-D3(BJ)": 0.99, "rev-vdW-DF2": 0.92, "RPBE": 0.7}, {"member": "α-cristobalite SiO₂(101) with 4.9 single silanols per nm²", "note": "Its own record lists a doubt.", "r²SCAN+rVV10": 0.62, "HSE06-D3(BJ)": 0.72, "rev-vdW-DF2": 0.62, "RPBE": 1.0, "ωB97M-V on a cluster": 0.64}], "agreement": {"margin": 0.03, "all methods but CCSD(T) on a cluster and RPBE and ωB97M-V on a cluster": {"on_each_member's_sign": {"agree": 4, "disagree": 0}, "on_each_pair's_order": {"agree": 3, "disagree": 0, "too_close_to_tell": 3}}, "all methods": {"on_each_member's_sign": {"agree": 4, "disagree": 0}, "on_each_pair's_order": {"agree": 1, "disagree": 4, "too_close_to_tell": 1}}, "HSE06-D3(BJ) against r²SCAN+rVV10": {"on_each_member's_sign": {"agree": 4, "disagree": 0}, "on_each_pair's_order": {"agree": 3, "disagree": 0, "too_close_to_tell": 3}, "mean_difference": 0.0275, "mean_absolute_difference_as_percent_of_the_mean_size": 5.9, "mean_absolute_difference_in_changes_between_members_as_percent_of_their_mean_size": 39.5}, "rev-vdW-DF2 against r²SCAN+rVV10": {"on_each_member's_sign": {"agree": 4, "disagree": 0}, "on_each_pair's_order": {"agree": 4, "disagree": 0, "too_close_to_tell": 2}, "mean_difference": -0.06, "mean_absolute_difference_as_percent_of_the_mean_size": 6.8, "mean_absolute_difference_in_changes_between_members_as_percent_of_their_mean_size": 32.6}, "RPBE against r²SCAN+rVV10": {"on_each_member's_sign": {"agree": 4, "disagree": 0}, "on_each_pair's_order": {"agree": 1, "disagree": 4, "too_close_to_tell": 1}, "mean_difference": 0.0375, "mean_absolute_difference_as_percent_of_the_mean_size": 27.3, "mean_absolute_difference_in_changes_between_members_as_percent_of_their_mean_size": 186.8}, "ωB97M-V on a cluster against r²SCAN+rVV10": {"on_each_member's_sign": {"agree": 2, "disagree": 0}, "on_each_pair's_order": {"agree": 1, "disagree": 0}, "mean_difference": 0.01, "mean_absolute_difference_as_percent_of_the_mean_size": 1.3, "mean_absolute_difference_in_changes_between_members_as_percent_of_their_mean_size": 6.5}}}, {"quantity": "the reaction energy, in eV", "methods_and_checks": [{"for": ["Si(100)-(2×1), with one OH and one H on each dimer, and every OH on the same side of the row", "α-cristobalite SiO₂(101) with 4.9 single silanols per nm²"], "about": "Plane-wave PAW DFT on slabs in VASP 6.6.1, with no zero-point terms. A learned potential proposed the structures, r²SCAN+rVV10 converged them, and any other method is a single point on those. This sort of step missed our check against measurements. Against 4 measured apparent activation energies, of silanes with silica's OH and of water with Al–CH₃, with zero-point terms added, r²SCAN+rVV10 was off by 0.27 eV on average (31% of their mean size), and too low in 2. On the same structures the error was 0.26 eV (30%) in HSE06-D3(BJ), 0.28 eV (33%) in rev-vdW-DF2, 0.48 eV (56%) in RPBE. Of 5 differences over 0.3 eV between those cases, r²SCAN+rVV10 had the right sign in 3, and was off by 0.45 eV (55%) on average. One reference was measured in supercritical CO₂, and one is our slope through two measured rates. No barrier of a metal precursor, or on a nitride, was checked. As a rough test of energies, one molecule's ligand exchanges in r²SCAN+rVV10 released this share of a whole cycle's measured heat, which includes the film's condensation: 72% for Al₂O₃. These checks, and any counts of repeated searches, are from calculations in our DFT code, another code. On our DFT code's structures for 81 cases, VASP's barriers and energies differed from that code's by a mean 0.016 eV in r²SCAN+rVV10 (1.4% of their mean size), by 0.009 eV or less in HSE06-D3(BJ) and RPBE (under 1%), and by 0.031 eV in rev-vdW-DF2 (3%). In the 38 quickest of 64 cases that were repeated whole, r²SCAN+rVV10's values differed by a median 0.013 eV (1%). But three of those searches ended with another path or site, and had values up to fourfold, or 1.5 eV, apart. RPBE has no dispersion term, so can put a state that dispersion binds, as it does a large adsorbed molecule, far too high. The methods' agreement is therefore also counted without it. A value “on a cluster” is a hybrid's on the slab, corrected to the named method on a cluster that is cut from it, and so isn't independent of that hybrid's."}, {"for": ["hydroxylated monoclinic HfO₂(-111), with 2.3 terminal OH and 2.3 bridging OH per nm²", "hydroxylated monoclinic HfO₂(001), with 7.6 bridging OH per nm²"], "about": "Plane-wave PAW DFT on slabs in VASP 6.6.1, with no zero-point terms. A learned potential proposed the structures, r²SCAN+rVV10 converged them, and any other method is a single point on those. This sort of step missed our check against measurements. Against 4 measured apparent activation energies, of silanes with silica's OH and of water with Al–CH₃, with zero-point terms added, r²SCAN+rVV10 was off by 0.27 eV on average (31% of their mean size), and too low in 2. On the same structures the error was 0.26 eV (30%) in HSE06-D3(BJ), 0.28 eV (33%) in rev-vdW-DF2, 0.48 eV (56%) in RPBE. Of 5 differences over 0.3 eV between those cases, r²SCAN+rVV10 had the right sign in 3, and was off by 0.45 eV (55%) on average. One reference was measured in supercritical CO₂, and one is our slope through two measured rates. No barrier of a metal precursor, or on a nitride, was checked. As a rough test of energies, one molecule's ligand exchanges in r²SCAN+rVV10 released this share of a whole cycle's measured heat, which includes the film's condensation: 72% for Al₂O₃. These checks, and any counts of repeated searches, are from calculations in our DFT code, another code. On our DFT code's structures for 81 cases, VASP's barriers and energies differed from that code's by a mean 0.016 eV in r²SCAN+rVV10 (1.4% of their mean size), by 0.009 eV or less in HSE06-D3(BJ) and RPBE (under 1%), and by 0.031 eV in rev-vdW-DF2 (3%). In the 38 quickest of 64 cases that were repeated whole, r²SCAN+rVV10's values differed by a median 0.013 eV (1%). But three of those searches ended with another path or site, and had values up to fourfold, or 1.5 eV, apart. RPBE has no dispersion term, so can put a state that dispersion binds, as it does a large adsorbed molecule, far too high. The methods' agreement is therefore also counted without it."}], "members": [{"member": "Si(100)-(2×1), with one OH and one H on each dimer, and every OH on the same side of the row", "note": "Its own record lists a doubt. Its step draws two distant sites together, and its energies may be far lower at a closer pair.", "r²SCAN+rVV10": 0.38, "CCSD(T) on a cluster": 0.3, "HSE06-D3(BJ)": 0.37, "rev-vdW-DF2": 0.36, "RPBE": -0.34, "ωB97M-V on a cluster": 0.32}, {"member": "hydroxylated monoclinic HfO₂(-111), with 2.3 terminal OH and 2.3 bridging OH per nm²", "note": "Its own record lists a doubt.", "r²SCAN+rVV10": 0.1, "HSE06-D3(BJ)": 0.11, "rev-vdW-DF2": 0.07, "RPBE": -0.54}, {"member": "hydroxylated monoclinic HfO₂(001), with 7.6 bridging OH per nm²", "note": "Its own record lists a doubt. Its largest rise ends at a product far above its lowest.", "r²SCAN+rVV10": 0.24, "HSE06-D3(BJ)": 0.09, "rev-vdW-DF2": 0.17, "RPBE": -0.91}, {"member": "α-cristobalite SiO₂(101) with 4.9 single silanols per nm²", "note": "Its own record lists a doubt.", "r²SCAN+rVV10": 0.01, "HSE06-D3(BJ)": 0.03, "rev-vdW-DF2": 0.05, "RPBE": -0.42, "ωB97M-V on a cluster": -0.02}], "agreement": {"margin": 0.03, "all methods but CCSD(T) on a cluster and RPBE and ωB97M-V on a cluster": {"on_each_member's_sign": {"agree": 3, "disagree": 0, "too_close_to_tell": 1}, "on_each_pair's_order": {"agree": 4, "disagree": 0, "too_close_to_tell": 2}}, "all methods": {"on_each_member's_sign": {"agree": 0, "disagree": 4}, "on_each_pair's_order": {"agree": 3, "disagree": 3}}, "HSE06-D3(BJ) against r²SCAN+rVV10": {"on_each_member's_sign": {"agree": 3, "disagree": 0, "too_close_to_tell": 1}, "on_each_pair's_order": {"agree": 5, "disagree": 0, "too_close_to_tell": 1}, "mean_difference": -0.0325, "mean_absolute_difference_as_percent_of_the_mean_size": 26.0, "mean_absolute_difference_in_changes_between_members_as_percent_of_their_mean_size": 42.4}, "rev-vdW-DF2 against r²SCAN+rVV10": {"on_each_member's_sign": {"agree": 3, "disagree": 0, "too_close_to_tell": 1}, "on_each_pair's_order": {"agree": 5, "disagree": 0, "too_close_to_tell": 1}, "mean_difference": -0.02, "mean_absolute_difference_as_percent_of_the_mean_size": 21.9, "mean_absolute_difference_in_changes_between_members_as_percent_of_their_mean_size": 27.2}, "RPBE against r²SCAN+rVV10": {"on_each_member's_sign": {"agree": 0, "disagree": 3, "too_close_to_tell": 1}, "on_each_pair's_order": {"agree": 3, "disagree": 3}, "mean_difference": -0.735, "mean_absolute_difference_as_percent_of_the_mean_size": 402.7, "mean_absolute_difference_in_changes_between_members_as_percent_of_their_mean_size": 179.2}, "ωB97M-V on a cluster against r²SCAN+rVV10": {"on_each_member's_sign": {"agree": 1, "disagree": 0, "too_close_to_tell": 1}, "on_each_pair's_order": {"agree": 1, "disagree": 0}, "mean_difference": -0.045, "mean_absolute_difference_as_percent_of_the_mean_size": 23.1, "mean_absolute_difference_in_changes_between_members_as_percent_of_their_mean_size": 8.1}}}]}